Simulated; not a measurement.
{"material": "amorphous Ti₅₁Te₄₉ oxide", "nominal_atomic_percent": {"O": 66.67, "Te": 16.33, "Ti": 17.0}, "how_its_cells_were_made": "The learned potential PET-MAD-S 1.6 cooled 6 melts of about 100 atoms (starting temperature 3000 to 3300 K) at 65 to 73 K/ps, with its pressure corrected to DFT's, to 45% of their starting temperature, and then to 300 K in a few ps. VASP, in r²SCAN+rVV10 without spin, then relaxed each glass's atoms and volume at 0 K. Springs kept the hot anions from pairing. So fast a quench leaves more disorder than a real glass has, and the composition may really crystallise or unmix.", "cell": "Number 6 of 6. One cell's values scatter about the glass's.", "atoms_in_the_cell": {"O": 68, "Te": 17, "Ti": 17}, "structure": {"method": "A learned potential's quench, last relaxed in r²SCAN+rVV10 by our DFT code.", "cubic_cell_side_angstrom": 11.26, "positions_angstrom": {"O": [[0.67, 2.48, 2.58], [6.56, 3.21, 0.88], [8.08, 6.98, 10.01], [1.22, 4.57, 3.7], [5.4, 9.58, 3.45], [5.25, 10.21, 8.36], [0.24, 0.47, 0.59], [10.6, 6.68, 11.13], [5.48, 7.49, 9.0], [6.74, 5.01, 5.31], [6.2, 0.62, 2.23], [2.23, 0.27, 10.32], [1.63, 11.13, 3.06], [1.66, 7.35, 8.94], [9.1, 4.51, 10.04], [9.28, 2.91, 2.61], [9.86, 8.43, 8.76], [0.09, 9.69, 7.35], [6.89, 5.28, 8.55], [1.52, 7.53, 0.8], [0.78, 4.45, 10.25], [3.43, 10.59, 5.0], [0.3, 9.35, 10.42], [9.72, 4.95, 4.62], [2.09, 5.07, 1.31], [7.39, 9.34, 9.0], [4.86, 10.93, 10.84], [0.59, 4.79, 6.19], [2.84, 6.35, 5.2], [3.86, 5.57, 7.78], [6.78, 0.96, 7.35], [2.58, 2.0, 4.55], [7.17, 10.28, 11.24], [10.08, 9.19, 4.83], [2.38, 2.49, 0.62], [11.22, 3.26, 8.0], [7.97, 0.85, 4.65], [10.55, 5.19, 1.82], [0.11, 7.35, 6.08], [9.24, 7.82, 2.17], [11.09, 9.26, 1.78], [0.46, 7.01, 3.4], [7.41, 5.7, 2.0], [8.65, 7.12, 6.9], [3.59, 6.29, 10.6], [4.38, 1.49, 8.81], [4.7, 4.88, 2.24], [9.45, 11.15, 9.47], [8.91, 10.32, 6.97], [10.37, 0.32, 3.17], [10.71, 6.03, 8.57], [10.86, 2.6, 4.86], [3.63, 8.08, 7.17], [0.86, 0.17, 5.7], [3.59, 9.07, 9.95], [4.52, 3.16, 6.56], [10.68, 2.78, 0.32], [2.59, 10.71, 7.7], [6.55, 10.02, 5.69], [5.95, 7.96, 0.14], [9.21, 1.87, 6.85], [8.91, 4.55, 6.99], [2.89, 8.67, 2.86], [2.51, 3.2, 8.61], [5.41, 1.28, 4.77], [7.83, 7.28, 4.36], [8.02, 9.89, 3.07], [8.6, 0.87, 0.9]], "Te": [[4.37, 6.6, 6.28], [4.37, 3.39, 8.44], [6.37, 4.09, 2.49], [1.09, 1.86, 10.65], [6.7, 0.89, 0.46], [2.37, 3.5, 2.43], [3.18, 6.65, 1.17], [1.24, 9.97, 0.65], [6.33, 6.3, 10.25], [1.79, 9.82, 6.28], [7.4, 7.58, 2.59], [3.63, 10.31, 3.04], [10.24, 0.18, 7.71], [1.08, 4.79, 8.35], [3.84, 1.32, 5.81], [8.88, 9.4, 10.18], [7.45, 2.05, 5.95]], "Ti": [[10.03, 1.56, 1.67], [3.74, 11.11, 9.27], [0.03, 7.55, 9.64], [6.82, 10.37, 7.36], [9.85, 9.78, 3.2], [1.02, 6.14, 4.95], [11.0, 7.08, 1.77], [8.22, 5.79, 5.52], [3.49, 7.53, 9.09], [9.98, 8.39, 6.58], [6.67, 10.85, 3.88], [10.46, 4.67, 11.17], [8.68, 5.62, 8.59], [5.71, 9.37, 10.19], [0.82, 1.06, 4.07], [10.6, 3.93, 3.38], [10.4, 3.58, 6.35]]}}, "density": {"method": "The volume that VASP's r²SCAN+rVV10 gave after the learned potential's quench.", "known_error": "It was 4% from the measured density (root mean square) in 45 oxide glasses and dense films.", "g_per_cm3": 4.73}, "thermal_conductivity": {"method": "Calculated by the harmonic theory of Allen and Feldman, in r²SCAN+rVV10 without spin, by our plane-wave PAW DFT code. That relaxed the cell's atoms again at its volume, to 0.003 eV/Å, and found its force constants by perturbation theory, at 500 eV and Γ. They were interpolated to 4×4×4 wavevectors, with the long-ranged forces of the Born charges. A mode's diffusivity sums its couplings to the others by the heat flux, and we gave that sum's delta function a Gaussian's standard deviation of 1 meV, which is four spacings of the lower half of the modes. The modes have Bose–Einstein statistics, and the structure is frozen at every temperature. Anharmonicity, the long free paths of sound waves, any electrons' heat and a film's interfaces are left out.", "known_error": "It usually reads low, and it failed its check on films. For about 55 bulk oxide glasses at room temperature, it gave a median 0.8 of the measured value, and 0.65 to 1.1 for eight in ten. About a quarter of those were measured as diffusivities, which we multiplied by our own heat capacities. For 19 oxide and nitride films the median was 0.8 too, but that range was 0.5 to 1.6, and it predicted the changes between one laboratory's films no better than assuming none. In–Zn and In–Ga–Zn oxides read 0.45 to 0.75, and no oxide of Hf or Zr could be checked. Other temperatures are nearly unchecked, and the cold values can be much lower still, as Si₃N₄'s was at 100 K.", "at_300_k_w_per_m_k": 0.717, "along_x_y_and_z_at_300_k_w_per_m_k": [0.706, 0.747, 0.699], "by_temperature_w_per_m_k": {"100 K": 0.359, "150 K": 0.495, "200 K": 0.594, "250 K": 0.666, "300 K": 0.717, "400 K": 0.783, "500 K": 0.821, "600 K": 0.844}}, "dielectric_response": {"method": "Perturbation theory in r²SCAN+rVV10 by our DFT code, on a shifted 2×2×2 mesh, with the ions' part from the harmonic modes at Γ. One soft mode can dominate that part in a cell.", "known_error": "These weren't themselves checked against measurements. In 356 oxide cells both constants were a median 2% above those of a method in VASP, whose static constant erred by about 25% against measured oxides. That one was 1.6 to 1.8 times too high for five of nine films with much La or Zr, and only 0.4 to 0.6 of the four highest measured constants, those of Nb₂O₅, SrTa₂O₆, LaLuO₃ and a bismuth borate.", "electronic_dielectric_constant": 4.94, "static_dielectric_constant": 32.9, "mean_born_charges_e": {"O": -2.45, "Te": 4.57, "Ti": 5.23}}, "run_times": ["r²SCAN+rVV10 relaxation, perturbation theory with a field and Allen–Feldman sums in our DFT code (102 atoms): 715 s on 16 vCPUs (AMD EPYC)."]}